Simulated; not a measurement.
{"formula": "Y3Ga5O12", "space_group": "Ia-3d", "property": "the gap in a hybrid made for molecules, with unscreened exchange at long range", "method": {"name": "a long-range corrected hybrid, starting from the crystal as relaxed in r²SCAN", "program": "dft", "settings": {"hybrid": "LC-wPBE"}, "run_in": "LC-ωPBE", "as_run": ["The DFT code calculated the crystal as relaxed in r²SCAN, with no atom moved, in LC-ωPBE, which has no exact exchange at short range and 100% at long range, on PBE."], "in_general": "CAM-B3LYP (Yanai et al., 2004) and LC-ωPBE (Vydrov and Scuseria, 2006) lack a crystal's screening. Spin–orbit coupling and zero-point motion are left out. Allowing for those, in our tests CAM-B3LYP's gaps were 1 to 3 eV too wide in semiconductors and main-group oxides, and LC-ωPBE's 4 to 5, reaching 5 and 7 with partly filled d shells. CAM-B3LYP was within about 1 eV in alkali halides and alkaline-earth fluorides. The DFT code gives the levels and the moments. Our own scripts find the band edges, taking levels between the k-mesh's points from a like hybrid of shorter range."}, "notes": ["The DFT code calculated the crystal as relaxed in r²SCAN, with no atom moved, in LC-ωPBE, which has no exact exchange at short range and 100% at long range, on PBE."], "values": {"band_gap_by_LC-ωPBE_in_eV": 10.82}, "structure": {"cell": {"a": 12.282}, "sites": [["Y", "24c", 0.125, 0, 0.25], ["Ga", "16a", 0, 0, 0], ["Ga", "24d", 0.375, 0, 0.25], ["O", "96h", 0.0276, 0.0552, 0.6499]], "relaxed_in": "r²SCAN", "starting_structure": "a measured one from the Crystallography Open Database"}, "notes_on_the_results": {"notes": ["Band gap (LC-ωPBE): 10.82 eV, direct, at Γ. r²SCAN's own gap is 4.27 eV, and direct."]}, "run_times": {"this_calculation": ["LC-ωPBE single point (80 atoms, 2×2×2 k-mesh): 3.7 min on 32 vCPUs (Intel Xeon).", "The DFT code, double-range-separated hybrid single point with band energies (80 atoms, 2×2×2 k-mesh, bands at 1 k-point): 4.3 min on 32 vCPUs (Intel Xeon).", "Together these used 4.2 vCPU-hours."]}}